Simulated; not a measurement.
{"material": "Cmc2₁ MoP₂(111) on P6₃/mmc PtSb(10-10)", "family": "joints between two conductors", "design": {"substrate": "PtSb", "film": "MoP2", "fit": 1}, "method": "One abrupt interface between two stoichiometric slabs in vacuum, at 0 K, with the film strained to the substrate. Indices are on the axes of each space group's standard setting. Each crystal was relaxed beforehand in r²SCAN+rVV10 in VASP. The learned potential PET-MAD ranked its faces and endings, and with D3 chose the arrangement, and but for magnetic metals and some other magnets set the film's thinning and inner displacements and each slab's far face, which DFT holds as they are. r²SCAN+rVV10 in our DFT code (PAW, 480 eV, dipole correction) relaxed up to 6 Å on each side of the interface, and the same atoms of each slab alone, for up to three pairs of endings. The values are those of the pair with the highest work of separation less the cost of its two cuts, which is the potential's less what the bare slabs gain in DFT.", "check_against_measurements": {"summary": "The works were compared with published values for 30 pairs. The 6 pairs of solid elements, whose values rest on estimated surface energies, were 0.27 J/m² off (root mean square), but the 24 of a metal on a carbide, nitride or boride, mostly measured as liquid drops and then raised by 28% (the median by which the solid metals' calculated surface energies exceed their liquids' measured surface tensions), were 1.3 J/m² too high on average, and their differences hardly beat predicting none (1.15 against 1.26 J/m²). The work functions of 41 faces, nearly all of elements, were 0.31 eV off, and 0.11 eV too low on average. Works between other compounds, and the distance, are unchecked. About a fifth of the library was added after this comparison: most of its magnets, ordered alloys and semimetals, every crystal of over 24 atoms, and those with Pr, Nd or a noble gas.", "properties": {"work of separation": {"bar": "missed, with an error in a change of 1.18 J/m², against a bar of 0.45 and 1.44 for predicting no change", "least_change_taken_as_resolved": "1.45 J/m²"}, "contact potential": {"bar": "missed, with an error in a change of 0.41 eV, against a bar of 0.30 and 0.82 for predicting no change", "least_change_taken_as_resolved": "0.45 eV"}}}, "warnings": ["Nothing tests how far the two crystals would react in time, or whether this interface could be grown. Other faces, endings or oxygen contents can give very different values."], "caution": "Some of these results are doubtful; see the notes after them.", "substrate": {"formula": "PtSb", "space_group": "P6_3/mmc", "lattice_lengths_A": [4.16, 4.16, 5.52], "face": "(10-10)", "cells_in_the_ending": 1, "outer_planes_before_relaxing": "Sb, Pt₂ at 1.2 Å, Sb at 2.4 Å", "on_the_relaxed_bare_face": "each element's outermost atom lies at a depth of 0.0 Å for Sb and 1.2 Å for Pt", "bare_work_function_eV": 4.66}, "film": {"formula": "MoP2", "space_group": "Cmc2_1", "lattice_lengths_A": [3.156, 11.183, 4.99], "face": "(111)", "cells_in_the_ending": 1, "outer_planes_before_relaxing": "MoP₂, P at 0.5 Å, Mo at 1.0 Å, P at 1.4 Å", "on_the_relaxed_bare_face": "each element's outermost atom lies at a depth of 0.0 Å for P and 0.3 Å for Mo", "note": "The lattice lengths are the unstrained crystal's, and the bare levels the strained film's.", "bare_work_function_eV": 4.85}, "fit": "4 cells of MoP₂(111) on 6 of PtSb(10-10), with [10-1] along [1-21-6], in 137.8 Å² and 216 atoms; the film is strained by +1.9% and −0.4% in the plane and −0.2% along its normal", "values": {"work_of_separation_J_per_m2": 1.23, "shortest_distance_across_A": 2.29, "contact_potential_eV": 0.19}, "standard_errors": {}, "definitions": {"work_of_separation_J_per_m2": "The energy to part the interface into two relaxed slabs, with the film still strained.", "shortest_distance_across_A": "The shortest distance between an atom of the substrate and one of the film.", "contact_potential_eV": "The film's work function less the substrate's, on the bare faces that join."}, "search": ["the learned potential PET-MAD, with D3's dispersion, relaxed 32 placings, and has a work of separation of 1.41 J/m² for this one", "PtSb ends, before relaxing and in one cell of its face, in Sb, Pt₂ at 1.2 Å, Sb at 2.4 Å", "MoP₂ ends, before relaxing and in one cell of its face, in MoP₂, P at 0.5 Å, Mo at 1.0 Å, P at 1.4 Å"], "other_endings": [], "bonding": "shortest distance across 2.29 Å (P–Pt, the film's atom first); contacts within 1.17 times their covalent radii and 0.7 Å of both atoms' shortest: P–Pt 4.4 per nm² at 2.29–2.72 Å, P–Sb 2.9 per nm² at 2.58–2.84 Å, Mo–Sb 4.4 per nm² at 2.71–3.15 Å, Mo–Pt 2.2 per nm² at 2.83–3.35 Å", "structure": {"cell_A": [[4.16, 11.041, 0.0], [-12.48, 0.0, 0.0], [0.0, 0.0, 40.32]], "symbols": "Sb Pt Pt Sb Sb Pt Pt Sb Sb Pt Pt Sb Sb Pt Pt Sb Sb Pt Pt Sb Sb Pt Pt Sb Sb Pt Pt Sb Sb Pt Pt Sb Sb Pt Pt Sb Sb Pt Pt Sb Sb Pt Pt Sb Sb Pt Pt Sb Sb Pt Pt Sb Sb Pt Pt Sb Sb Pt Pt Sb Sb Pt Pt Sb Sb Pt Pt Sb Sb Pt Pt Sb Sb Pt Pt Sb Sb Pt Pt Sb Sb Pt Pt Sb Sb Pt Pt Sb Sb Pt Pt Sb Sb Pt Pt Sb P Mo P P Mo P P Mo P P Mo P P Mo P P Mo P P Mo P P Mo P P Mo P P Mo P P Mo P P Mo P P Mo P P Mo P P Mo P P Mo P P Mo P P Mo P P Mo P P Mo P P Mo P P Mo P P Mo P P Mo P P Mo P P Mo P P Mo P P Mo P P Mo P P Mo P P Mo P P Mo P P Mo P P Mo P P Mo P P Mo P P Mo P P Mo P P Mo P P Mo P", "substrate_atoms": 96, "positions_from_the_learned_potential_A": [[-8.32, 1.38, 7.01], [-6.25, 0.01, 8.23], [-6.24, 2.75, 8.23], [-4.16, 4.14, 9.27], [-6.24, 1.38, 10.55], [-0.0, 11.04, 11.71], [-4.16, 2.76, 11.72], [-6.24, 4.14, 12.9], [-8.32, 1.38, 14.1], [-6.27, 0.01, 15.26], [-6.22, 2.77, 15.24], [-4.17, 4.06, 16.54], [-6.28, 1.52, 17.68], [-4.21, 10.98, 18.66], [-8.51, 2.7, 18.8], [-6.61, 4.13, 19.99], [-8.32, 6.9, 7.01], [-6.25, 5.53, 8.23], [-6.24, 8.27, 8.23], [-4.16, 9.66, 9.27], [-6.24, 6.9, 10.55], [-4.16, 5.52, 11.71], [-4.16, 8.28, 11.72], [-6.24, 9.66, 12.9], [-8.32, 6.9, 14.1], [-6.22, 5.51, 15.35], [-6.22, 8.25, 15.38], [-4.15, 9.65, 16.41], [-6.15, 6.78, 17.8], [-8.38, 5.51, 18.57], [-8.25, 8.17, 18.88], [-5.98, 9.28, 19.91], [-4.16, 1.38, 7.01], [-2.09, 0.01, 8.23], [-2.08, 2.75, 8.23], [-0.0, 4.14, 9.27], [-2.08, 1.38, 10.55], [-8.32, 11.04, 11.71], [-0.0, 2.76, 11.72], [-2.08, 4.14, 12.9], [-4.16, 1.38, 14.1], [-1.99, 0.04, 15.3], [-2.09, 2.77, 15.34], [-0.02, 4.23, 16.36], [-1.86, 1.52, 17.82], [-3.92, 0.24, 18.73], [-4.35, 3.0, 19.07], [-1.98, 4.22, 19.73], [-4.16, 6.9, 7.01], [-2.09, 5.53, 8.23], [-2.08, 8.27, 8.23], [-0.0, 9.66, 9.27], [-2.08, 6.9, 10.55], [-0.0, 5.52, 11.71], [-0.0, 8.28, 11.72], [-2.08, 9.66, 12.9], [-4.16, 6.9, 14.1], [-2.13, 5.54, 15.27], [-2.06, 8.29, 15.31], [0.02, 9.81, 16.41], [-2.24, 6.94, 17.74], [-4.4, 5.81, 19.66], [-3.52, 8.32, 19.74], [-1.9, 10.3, 19.79], [0.0, 1.38, 7.01], [-10.41, 0.01, 8.23], [-10.4, 2.75, 8.23], [-8.32, 4.14, 9.27], [-10.4, 1.38, 10.55], [-4.16, 11.04, 11.71], [-8.32, 2.76, 11.72], [-10.4, 4.14, 12.9], [0.0, 1.38, 14.1], [-6.22, 11.02, 15.25], [-10.47, 2.74, 15.34], [-8.35, 4.08, 16.36], [-10.5, 1.23, 17.72], [-8.2, 10.87, 19.1], [-0.22, 2.33, 19.95], [-10.58, 4.16, 19.59], [0.0, 6.9, 7.01], [2.07, 5.53, 8.23], [2.08, 8.27, 8.23], [-8.32, 9.66, 9.27], [2.08, 6.9, 10.55], [-8.32, 5.52, 11.71], [-8.32, 8.28, 11.72], [2.08, 9.66, 12.9], [0.0, 6.9, 14.1], [2.08, 5.54, 15.2], [2.07, 8.33, 15.29], [-8.29, 9.68, 16.55], [2.06, 7.01, 17.63], [-0.08, 5.64, 18.58], [-0.15, 8.41, 18.64], [2.0, 9.53, 19.8], [-5.63, 0.29, 33.31], [-4.62, 2.3, 32.78], [-5.93, 4.35, 32.51], [-2.82, 3.94, 32.44], [-7.55, 1.17, 32.11], [-2.77, 0.87, 32.06], [-5.58, 1.93, 30.73], [-4.53, 4.16, 30.41], [-8.08, 0.58, 29.88], [-4.87, 0.22, 29.61], [-7.52, 3.0, 29.61], [-2.81, 2.66, 29.41], [-5.6, 3.73, 28.22], [-6.61, 0.43, 27.84], [1.3, 10.65, 27.28], [-4.88, 2.06, 27.06], [-2.33, 2.04, 27.04], [-0.72, 9.99, 26.81], [-5.6, 5.52, 25.64], [-6.62, 2.22, 25.25], [-2.87, 1.4, 24.69], [-4.88, 3.84, 24.48], [-2.34, 3.81, 24.47], [-4.89, 0.72, 24.22], [-7.69, 1.88, 22.97], [-6.56, 4.02, 22.7], [-2.86, 3.12, 22.19], [-6.9, 0.04, 22.2], [-0.37, 11.04, 21.98], [-4.8, 2.43, 21.48], [-3.55, 5.81, 33.31], [-2.54, 7.82, 32.78], [-3.85, 9.87, 32.51], [-0.74, 9.46, 32.44], [-5.47, 6.69, 32.11], [-0.69, 6.39, 32.06], [-3.5, 7.45, 30.73], [-2.45, 9.69, 30.41], [-6.0, 6.1, 29.88], [-2.79, 5.74, 29.61], [-5.44, 8.52, 29.61], [-0.73, 8.18, 29.41], [-3.52, 9.25, 28.22], [-4.53, 5.95, 27.84], [-0.78, 5.13, 27.28], [-2.8, 7.58, 27.06], [-0.25, 7.56, 27.04], [-2.8, 4.47, 26.81], [-7.68, 0.01, 25.64], [-4.55, 7.74, 25.26], [-0.79, 6.93, 24.73], [-2.82, 9.36, 24.5], [-0.25, 9.33, 24.47], [-2.8, 6.23, 24.3], [-5.63, 7.33, 22.98], [-4.5, 9.5, 22.7], [-0.7, 8.63, 22.13], [-4.8, 5.58, 21.97], [-2.45, 5.56, 22.02], [-2.79, 7.92, 21.86], [-10.83, 3.05, 33.31], [-9.82, 5.06, 32.78], [1.35, 7.11, 32.51], [-8.02, 6.7, 32.44], [-0.27, 3.93, 32.11], [-7.97, 3.63, 32.06], [1.7, 4.69, 30.73], [-9.73, 6.92, 30.41], [-0.8, 3.34, 29.88], [-10.07, 2.98, 29.61], [-0.24, 5.76, 29.61], [-8.01, 5.42, 29.41], [1.68, 6.49, 28.22], [0.67, 3.19, 27.84], [-8.06, 2.37, 27.28], [-10.08, 4.82, 27.06], [-7.53, 4.8, 27.04], [-10.07, 1.71, 26.81], [1.69, 8.29, 25.65], [0.66, 4.97, 25.26], [-8.07, 4.18, 24.7], [2.41, 6.61, 24.5], [-7.52, 6.57, 24.45], [-10.08, 3.47, 24.24], [-0.4, 4.63, 22.97], [0.75, 6.77, 22.79], [-8.0, 5.97, 22.05], [0.4, 2.79, 22.08], [-9.69, 2.84, 22.0], [-10.07, 5.29, 21.84], [-8.75, 8.57, 33.31], [-7.74, 10.58, 32.78], [-0.73, 1.59, 32.51], [-10.09, 1.18, 32.44], [1.81, 9.45, 32.11], [-5.89, 9.15, 32.06], [3.78, 10.21, 30.73], [-11.81, 1.4, 30.41], [1.28, 8.86, 29.88], [-7.99, 8.5, 29.61], [-2.32, 0.24, 29.61], [-5.93, 10.94, 29.41], [-0.4, 0.97, 28.22], [2.75, 8.71, 27.84], [-5.98, 7.89, 27.28], [-8.0, 10.34, 27.06], [-5.45, 10.32, 27.04], [-8.0, 7.23, 26.81], [-0.4, 2.76, 25.64], [2.74, 10.5, 25.26], [-5.99, 9.69, 24.7], [0.31, 1.08, 24.48], [-9.61, 1.04, 24.45], [-8.0, 9.02, 24.21], [1.69, 10.12, 23.01], [-1.36, 1.25, 22.72], [-10.09, 0.46, 22.04], [2.47, 8.34, 22.0], [-7.58, 8.35, 21.97], [-8.01, 10.81, 21.6]], "relaxed_positions_A": [[-8.32, 1.38, 7.01], [-6.25, 0.01, 8.23], [-6.24, 2.75, 8.23], [-4.16, 4.14, 9.27], [-6.24, 1.38, 10.55], [-0.0, 11.04, 11.71], [-4.16, 2.76, 11.72], [-6.24, 4.14, 12.9], [-8.32, 1.38, 14.1], [-6.3, 0.0, 15.28], [-6.2, 2.74, 15.27], [-4.16, 4.07, 16.58], [-6.27, 1.51, 17.71], [-4.17, 10.93, 18.71], [-8.49, 2.66, 18.82], [-6.62, 4.18, 20.0], [-8.32, 6.9, 7.01], [-6.25, 5.53, 8.23], [-6.24, 8.27, 8.23], [-4.16, 9.66, 9.27], [-6.24, 6.9, 10.55], [-4.16, 5.52, 11.71], [-4.16, 8.28, 11.72], [-6.24, 9.66, 12.9], [-8.32, 6.9, 14.1], [-6.23, 5.48, 15.35], [-6.2, 8.23, 15.4], [-4.14, 9.62, 16.45], [-6.15, 6.77, 17.8], [-8.43, 5.49, 18.58], [-8.25, 8.15, 18.86], [-6.0, 9.27, 19.94], [-4.16, 1.38, 7.01], [-2.09, 0.01, 8.23], [-2.08, 2.75, 8.23], [-0.0, 4.14, 9.27], [-2.08, 1.38, 10.55], [-8.32, 11.04, 11.71], [0.0, 2.76, 11.72], [-2.08, 4.14, 12.9], [-4.16, 1.38, 14.1], [-1.97, 0.0, 15.27], [-2.11, 2.75, 15.36], [-0.03, 4.21, 16.4], [-1.82, 1.43, 17.74], [-3.93, 0.27, 18.68], [-4.4, 3.01, 19.11], [-1.99, 4.17, 19.78], [-4.16, 6.9, 7.01], [-2.09, 5.53, 8.23], [-2.08, 8.27, 8.23], [-0.0, 9.66, 9.27], [-2.08, 6.9, 10.55], [-0.0, 5.52, 11.71], [0.0, 8.28, 11.72], [-2.08, 9.66, 12.9], [-4.16, 6.9, 14.1], [-2.13, 5.52, 15.25], [-2.02, 8.27, 15.34], [0.02, 9.82, 16.38], [-2.24, 6.92, 17.75], [-4.41, 5.78, 19.68], [-3.57, 8.31, 19.76], [-1.81, 10.15, 19.74], [0.0, 1.38, 7.01], [-10.41, 0.01, 8.23], [-10.4, 2.75, 8.23], [-8.32, 4.14, 9.27], [-10.4, 1.38, 10.55], [-4.16, 11.04, 11.71], [-8.32, 2.76, 11.72], [-10.4, 4.14, 12.9], [0.0, 1.38, 14.1], [-6.17, 11.0, 15.25], [-10.48, 2.71, 15.36], [-8.36, 4.05, 16.38], [-10.44, 1.21, 17.71], [-8.16, 10.85, 19.01], [-0.58, 2.06, 20.16], [-10.56, 4.14, 19.63], [0.0, 6.9, 7.01], [2.07, 5.53, 8.23], [2.08, 8.27, 8.23], [-8.32, 9.66, 9.27], [2.08, 6.9, 10.55], [-8.32, 5.52, 11.71], [-8.32, 8.28, 11.72], [2.08, 9.66, 12.9], [0.0, 6.9, 14.1], [2.06, 5.51, 15.21], [2.08, 8.31, 15.31], [-8.28, 9.64, 16.53], [2.06, 6.97, 17.64], [-0.09, 5.56, 18.62], [-0.08, 8.36, 18.56], [2.0, 9.54, 19.78], [-5.65, 0.36, 33.35], [-4.65, 2.38, 32.82], [-5.95, 4.43, 32.55], [-2.84, 4.01, 32.48], [-7.57, 1.25, 32.15], [-2.79, 0.94, 32.1], [-5.6, 2.0, 30.77], [-4.55, 4.24, 30.45], [-8.1, 0.65, 29.92], [-4.89, 0.3, 29.65], [-7.55, 3.08, 29.65], [-2.83, 2.73, 29.45], [-5.63, 3.8, 28.26], [-6.64, 0.51, 27.88], [1.28, 10.73, 27.32], [-4.9, 2.13, 27.1], [-2.36, 2.11, 27.08], [-0.74, 10.06, 26.85], [-5.61, 5.59, 25.67], [-6.64, 2.29, 25.28], [-2.88, 1.46, 24.74], [-4.89, 3.91, 24.53], [-2.35, 3.87, 24.51], [-4.9, 0.79, 24.25], [-7.7, 1.95, 22.98], [-6.58, 4.09, 22.75], [-2.92, 3.21, 22.28], [-6.91, 0.07, 22.24], [-0.4, 11.08, 21.96], [-4.81, 2.5, 21.51], [-3.57, 5.88, 33.35], [-2.57, 7.9, 32.82], [-3.87, 9.95, 32.55], [-0.76, 9.53, 32.48], [-5.49, 6.77, 32.15], [-0.71, 6.46, 32.1], [-3.52, 7.52, 30.77], [-2.47, 9.76, 30.45], [-6.02, 6.17, 29.92], [-2.81, 5.82, 29.65], [-5.47, 8.6, 29.65], [-0.75, 8.25, 29.45], [-3.55, 9.32, 28.26], [-4.56, 6.03, 27.88], [-0.8, 5.21, 27.32], [-2.82, 7.66, 27.1], [-0.28, 7.63, 27.08], [-2.82, 4.54, 26.85], [-7.7, 0.08, 25.69], [-4.57, 7.81, 25.29], [-0.79, 6.98, 24.75], [-2.83, 9.43, 24.54], [-0.26, 9.39, 24.5], [-2.82, 6.3, 24.33], [-5.67, 7.42, 22.96], [-4.56, 9.58, 22.73], [-0.74, 8.68, 22.16], [-4.82, 5.65, 21.98], [-2.44, 5.64, 22.01], [-2.82, 8.02, 21.9], [-10.85, 3.12, 33.35], [-9.85, 5.14, 32.82], [1.33, 7.19, 32.55], [-8.04, 6.77, 32.48], [-0.29, 4.01, 32.15], [-7.99, 3.7, 32.1], [1.68, 4.76, 30.77], [-9.75, 7.0, 30.45], [-0.82, 3.41, 29.92], [-10.09, 3.06, 29.65], [-0.27, 5.84, 29.65], [-8.03, 5.49, 29.45], [1.65, 6.56, 28.26], [0.64, 3.27, 27.88], [-8.08, 2.45, 27.32], [-10.1, 4.9, 27.1], [-7.56, 4.87, 27.08], [-10.1, 1.78, 26.85], [1.67, 8.35, 25.69], [0.63, 5.04, 25.3], [-8.09, 4.23, 24.74], [2.39, 6.67, 24.55], [-7.54, 6.62, 24.49], [-10.1, 3.54, 24.3], [-0.42, 4.71, 22.97], [0.72, 6.82, 22.8], [-8.01, 6.06, 22.09], [0.4, 2.86, 22.09], [-9.68, 2.92, 22.04], [-10.07, 5.38, 21.85], [-8.77, 8.64, 33.35], [-7.77, 10.66, 32.82], [-0.75, 1.67, 32.55], [-10.12, 1.25, 32.48], [1.79, 9.53, 32.15], [-5.91, 9.22, 32.1], [3.76, 10.28, 30.77], [-11.83, 1.48, 30.45], [1.26, 8.93, 29.92], [-8.01, 8.58, 29.65], [-2.35, 0.32, 29.65], [-5.95, 11.01, 29.45], [-0.43, 1.04, 28.26], [2.72, 8.79, 27.88], [-6.0, 7.97, 27.32], [-8.02, 10.42, 27.1], [-5.48, 10.39, 27.08], [-8.02, 7.3, 26.85], [-0.41, 2.83, 25.68], [2.71, 10.56, 25.3], [-6.02, 9.75, 24.74], [0.3, 1.14, 24.54], [-9.63, 1.09, 24.48], [-8.02, 9.08, 24.25], [1.65, 10.22, 23.03], [-1.38, 1.33, 22.78], [-10.11, 0.57, 22.05], [2.43, 8.41, 22.06], [-7.62, 8.42, 21.98], [-8.01, 10.94, 21.56]], "largest_force_eV_per_A": 0.048}, "notes_on_the_results": {"warnings": ["The joined cell has rearranged, moving an atom of Pt in PtSb by 1.6 Å, and another search could end elsewhere."]}, "run_times": ["structure search with the learned potential PET-MAD and D3 (216 atoms): 427 s on 16 vCPUs (AMD EPYC).", "r²SCAN+rVV10 relaxation of a slab in our DFT code, 3 runs (96 to 216 atoms): 139 to 833 s each on 16 vCPUs (AMD EPYC, Intel Xeon).", "r²SCAN+rVV10 single point of a slab in our DFT code (216 atoms): 441 s on 60 vCPUs (Intel Xeon).", "r²SCAN+rVV10 single point of a slab in our DFT code, 2 runs (96 to 120 atoms): 108 to 223 s each on 16 vCPUs (AMD EPYC, Intel Xeon)."]}